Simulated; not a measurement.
{"formula": "Mg8IrPd2", "space_group": "Immm", "property": "relaxed structure and formation energy", "method": {"name": "r²SCAN", "program": "dft", "known_error": "On alloys and other crystals with few anions or none in our tests, it missed measured formation enthalpies by 0.05 eV per atom and volumes by 1.5% on average. Its competing phases and elements may have used any of our builds. Put on one zero, their energies agreed within 0.13 meV per atom in nine of ten, but about one magnetic run in fifty ended in another state."}, "notes": ["The values with spin–orbit coupling rest on a further run, with no atom moved. All the others leave it out.", "The hull is built from a list of measured and predicted phases of these elements, in the same method. Most of those were relaxed by a learned potential and then loosely by DFT, which in a few left the potential's cell as it was.", "In our tests the cohesive energies of 22 transition metals missed by 0.4 eV per atom on average, and a compound carries its elements' errors in proportion.", "The states at the Fermi level are averaged over about 0.1 eV.", "A label such as Mg1 counts that element's sites, in the structure's order.", "The formation energy is relative to hcp Mg, fcc Ir and fcc Pd (ferromagnetic in r²SCAN, unlike the real metal; the moments lower that metal by about 10 meV per Pd atom).", "Our list of phases has no other structure of this formula, so none was compared."], "structure": {"cell": {"a": 4.385, "b": 7.273, "c": 12.434}, "sites": [["Mg", "4g", 0, 0.3042, 0], ["Mg", "4i", 0, 0, 0.1409], ["Mg", "8l", 0, 0.2212, 0.3462], ["Ir", "2b", 0, 0.5, 0.5], ["Pd", "4j", 0.5, 0, 0.3048]], "relaxed_in": "r²SCAN", "before_relaxation": {"source": "a calculated one from the Alexandria database", "space_group": "C2/m", "cell": {"a": 14.696, "b": 4.488, "c": 6.762, "beta": 114.7}, "sites": [["Mg", "4i", 0.1207, 0, 0.4317], ["Mg", "4i", 0.1638, 0, 0.9105], ["Mg", "4i", 0.3359, 0, 0.7871], ["Mg", "4i", 0.4771, 0, 0.2492], ["Ir", "2a", 0, 0, 0], ["Pd", "4i", 0.3059, 0, 0.3336]]}}, "values": {"formation_energy_eV_per_atom": -0.399, "energy_above_hull_meV_per_atom": 26, "cohesive_energy_eV_per_atom": 3.04, "band_gap_eV": 0.0, "states_at_fermi_level_per_eV_per_atom": 0.36, "unenhanced_sommerfeld_coefficient_mJ_per_K2_per_mol_of_atoms": 0.84, "density_g_per_cm3": 5.02, "volume_Å3_per_atom": 18.02, "magnetic_order": "none", "formation_energy_with_spin_orbit_eV_per_atom": -0.394, "band_gap_with_spin_orbit_eV": 0.0, "states_at_fermi_level_with_spin_orbit_per_eV_per_atom": 0.35, "dimensions_of_bonding": 3, "is_polar": false, "nearest_neighbours_Å": {"Mg–Pd": 2.76, "Mg–Ir": 2.79}, "neighbours": {"Mg1": "2 Pd at 2.81 Å, 7 Mg (2 at 2.82, 1 at 2.85 and 4 at 2.91 Å) and 2 Ir at 3.11 Å", "Mg2": "2 Ir at 2.81 Å, 8 Mg (2 at 2.82, 4 at 2.99 and 2 at 3.02 Å) and 2 Pd at 2.99 Å [cuboctahedron]", "Mg3": "3 Pd (1 at 2.76 and 2 at 2.77 Å), 1 Ir at 2.79 Å and 8 Mg at 2.91 to 3.27 Å", "Ir": "12 Mg (4 at 2.79, 4 at 2.81 and 4 at 3.11 Å) [cuboctahedron]", "Pd": "10 Mg at 2.76 to 2.99 Å"}, "shortest_distances_of_other_pairs_Å": {"Ir–Pd": 3.79}, "lowest_mixture_of_other_formulas": [{"formula": "Mg5Pd2", "space_group": "P6_3/mmc", "share_of_atoms": 0.636, "formation_energy_eV_per_atom": -0.468, "structure_is_from": "the Materials Project"}, {"formula": "Mg3Ir", "space_group": "P6_3cm", "share_of_atoms": 0.364, "formation_energy_eV_per_atom": -0.35, "structure_is_from": "the Materials Project"}], "energy_above_that_mixture_meV_per_atom": 26}, "notes_on_the_results": {"notes": ["DFT reaches this structure both by itself and after a learned potential has taken the relaxation's first steps. No distortion of lower symmetry was looked for, except any that an order of spins or orbitals brings, so the crystal may be unstable against one.", "The crystal's relaxation began in space group C2/m with 11 atoms in the primitive cell, and ended within 0.03 Å of the higher symmetry of space group Immm.", "No moments survive from a start with parallel spins."]}, "run_times": {"relaxation_and_ground_state": ["The learned potential PET-MAD, first guess at the structure, which DFT may not use (11 atoms): 12 s on 4 vCPUs (Intel Xeon).", "r²SCAN single point, 3 runs (11 atoms): from 14 s (160 k-points, light settings) to 16 s (48 k-points, spin-polarised) on 4 vCPUs (AMD EPYC), summing to 46 s.", "r²SCAN single point, 2 runs (11 atoms): 7 s (160 k-points, spin-polarised, light settings) and 9 s (480 k-points) on 16 vCPUs (AMD EPYC).", "r²SCAN relaxation, 3 runs (11 atoms): from 8 s (72 k-points, 5 steps) to 44 s (480 k-points, 11 steps) on 16 vCPUs (AMD EPYC), summing to 65 s.", "r²SCAN single point with band energies (11 atoms, 240 k-points, bands at 335 k-points): 15 s on 16 vCPUs (AMD EPYC).", "r²SCAN single point with density of states (11 atoms, 108 k-points, 864-point k-mesh for the density of states): 8 s on 16 vCPUs (AMD EPYC).", "r²SCAN+SOC single point with density of states (11 atoms, 108 k-points, 864-point k-mesh for the density of states): 40 s on 16 vCPUs (AMD EPYC).", "Together these used 42 vCPU-minutes."]}}